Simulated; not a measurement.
{"formula": "RbCaVBr6", "space_group": "P312", "property": "band gap", "method": {"name": "HSE06, without phonons or spin–orbit coupling", "program": "dft", "known_error": "In our tests on 44 magnetic insulators of 3d metals, HSE06 missed the measured gap, mostly an edge of absorption, by 0.7 eV on average, and was usually too wide."}, "notes": ["The least direct gap is taken within one spin.", "Excitations within a partly filled d shell can absorb light far below this gap.", "The remaining notes are on the crystal's structure and ground state.", "r²SCAN+U+rVV10 can choose the wrong magnetic order, or give one to a crystal that really has none."], "caution": "The crystal's structure or ground state is in some doubt; see the notes after the results.", "structure": {"cell": {"a": 7.074, "c": 7.314}, "sites": [["Rb", "1a", 0, 0, 0], ["Ca", "1d", "1/3", "2/3", 0.5], ["V", "1f", "2/3", "1/3", 0.5], ["Br", "6l", 0.3795, 0.0332, 0.705]], "relaxed_in": "r²SCAN+U+rVV10 (U = 1 eV on V)", "starting_structure": "a calculated one from the Alexandria database"}, "values": {"band_gap_eV": 2.67, "gap_type": "indirect", "valence_top_at": "K", "conduction_bottom_at": "Γ", "least_direct_gap_eV": 2.75, "least_direct_gap_at": "K", "sizes_of_the_largest_moments_within_atomic_spheres_μB": {"V": 1.85}}, "ground_state": {"method": "r²SCAN+U+rVV10", "program": "dft", "energy_above_hull_meV_per_atom": 48, "band_gap_eV": 1.39, "magnetic_order": "ferromagnetic", "kind_of_order_is_decided_in_this_method": false}, "notes_on_the_results": {"notes": ["Both edges belong to the majority spin.", "The remaining notes are on the crystal's structure and ground state.", "The magnetic order is undecided, since the lowest states are too close to rank with confidence. The spins lie 7.1 Å or more apart and hardly couple, so they would be paramagnetic at all but the lowest temperatures.", "The gap depends on the order: in r²SCAN+U+rVV10 and on the same k-points, another state, with opposed spins and no net moment, has a gap that is 0.06 eV wider."]}, "run_times": {"this_property": ["HSE06 single point with band energies (9 atoms, 3×3×3 k-mesh, bands at 4 k-points, spin-polarised): 50 s on 16 vCPUs (Intel Xeon)."]}}